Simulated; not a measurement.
{"formula": "ZnAl10O16", "space_group": "R3m", "property": "spontaneous polarisation and its reversal", "method": {"name": "r²SCAN, by the Berry phase along a path from a relaxed non-polar structure, at 0 K", "program": "The DFT code, with our own scripts for that structure, the path, the branch and the barrier", "known_error": "No measurement tests this route's polarisation, but those of 22 ferroelectric phases were typically 28% from the measured ones in our tests."}, "notes": ["The polarisation by this route is the change from the reference, a non-polar structure halfway to the reversed crystal, on the one branch that the Berry phase follows over 7 points of a path from there to the crystal, which are interpolated and not relaxed. It is the charge that this route carries, and one that moves other atoms, or turns whole molecules, can give another size or the opposite sign.", "The reference was relaxed with its symmetry held, and is given with its own axes, origin and order of sites.", "The shifts of the crystal's sites run from the reference to the crystal, and are measured from the mean of the O atoms.", "Of two possible references that were found, DFT was given only the one that a learned potential, PET-OMat, chose after relaxing each itself. No value here is the potential's.", "The remaining notes are on the crystal's structure and ground state.", "The gap in r²SCAN is typically 20 to 30% too narrow, by our tests."], "caution": "Some of these results are doubtful; see the notes after them.", "structure": {"cell": {"a": 5.656, "c": 27.115}, "sites": [["Zn", "3a", 0, 0, 0.0002], ["Al", "3a", 0, 0, 0.1185], ["Al", "3a", 0, 0, 0.3117], ["Al", "3a", 0, 0, 0.5001], ["Al", "3a", 0, 0, 0.6213], ["Al", "9b", 0.1615, 0.8385, 0.8895], ["Al", "9b", 0.1686, 0.8314, 0.3968], ["O", "3a", 0, 0, 0.1874], ["O", "3a", 0, 0, 0.4344], ["O", "3a", 0, 0, 0.6878], ["O", "3a", 0, 0, 0.9273], ["O", "9b", 0.1542, 0.8458, 0.2676], ["O", "9b", 0.165, 0.835, 0.7629], ["O", "9b", 0.166, 0.834, 0.5237], ["O", "9b", 0.1875, 0.8125, 0.0217]], "relaxed_in": "r²SCAN", "starting_structure": "a calculated one from the Materials Project"}, "values": {"spontaneous_polarisation_μC_per_cm2": null, "switching_barrier_upper_bound_meV_per_atom": 311, "polar_well_depth_upper_bound_meV_per_atom": 161, "ideal_switching_field_upper_bound_MV_per_cm": null, "polarisation_by_this_route_μC_per_cm2": 5.2, "its_components_along_the_axes_μC_per_cm2": {"c": -5.2}, "quanta_between_branches_μC_per_cm2": {"c": 174}, "shifts_along_the_polarisation_Å": {"Zn": -0.63, "Al1": -1.39, "Al2": 0.07, "Al3": 0.11, "Al4": 0.5, "Al5": -0.02, "Al6": 0.49, "O1": 0.08, "O2": 0.12, "O3": -0.02, "O4": 0.02, "O5": 0.04, "O6": -0.03, "O7": -0.03, "O8": -0.05}, "reference_band_gap_eV": 4.54, "reference_energy_above_the_crystal_meV_per_atom": 161, "reference_structure": {"space_group": "C2/m", "cell": {"a": 10.195, "b": 5.547, "c": 10.025, "beta": 113.81}, "sites": [["Zn", "2a", 0, 0, 0], ["Al", "4i", 0.0078, 0, 0.7297], ["Al", "4i", 0.2903, 0, 0.0118], ["Al", "4i", 0.4242, 0, 0.5812], ["Al", "8j", 0.2491, 0.2634, 0.2613], ["O", "4i", 0.1267, 0, 0.6398], ["O", "4i", 0.1768, 0, 0.1464], ["O", "4i", 0.353, 0, 0.8691], ["O", "4i", 0.3834, 0, 0.3858], ["O", "8j", 0.1242, 0.2404, 0.352], ["O", "8j", 0.1311, 0.2232, 0.8805]]}}, "ground_state": {"method": "r²SCAN", "program": "dft", "energy_above_hull_meV_per_atom": 28, "magnetic_order": "none"}, "notes_on_the_results": {"notes": ["The polarisation is given as this route's and not as the crystal's, since a path with a barrier of over 300 meV per atom doesn't show that a field could reverse the crystal.", "The path has a hump, 48% of the way from the crystal to the reference. It may be far smaller or absent on a better path, and another route could be easier. Without the hump, the barrier would be the reference's own height.", "No switching field is given, since that needs a clear barrier, and a polarisation that is sizeable and grows steadily all along the path.", "The path has a gap at every point that was calculated."]}, "run_times": {"this_property": ["The learned potential PET-OMat, screening of polarisation-switching paths (27 atoms, 2 paths): 17 s on 4 vCPUs (Intel Xeon).", "r²SCAN relaxation, 2 runs (27 atoms, 32 k-points): 12 s (3 steps) and 2.6 min (29 steps) on 16 vCPUs.", "r²SCAN single point (27 atoms, 192 k-points): 12 s on 16 vCPUs (Intel Xeon).", "r²SCAN single point with band energies, 2 runs (27 atoms, 32 k-points): 8 s (bands at 98 k-points) and 12 s (bands at 22 k-points) on 16 vCPUs.", "r²SCAN single point with Berry-phase polarisation, 6 runs (27 atoms, 5×5×5 k-mesh): 28 to 67 s each on 16 vCPUs, summing to 4.2 min.", "r²SCAN single point with Berry-phase polarisation (27 atoms, 5×5×5 k-mesh): 52 s on 4 vCPUs (AMD EPYC).", "Together these used 2.1 vCPU-hours."]}}